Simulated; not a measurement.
{"material": "amorphous Si₄₁C₃₁B₁₄N₁₄ at 2.341 g/cm³", "family": "covalent amorphous films", "design": {"base": "Si", "second": "C", "second_percent": 31, "third": "B", "third_percent": 14, "fourth": "N", "fourth_percent": 14, "packing": 87}, "nominal_atomic_percent": {"B": 14.0, "C": 31.0, "N": 14.0, "Si": 41.0}, "method": "One cell of this glass, which learned potentials quenched from the melt and DFT then relaxed. One cell's values scatter about the glass's. Springs hindered gas molecules from forming while it was hot, and where there is Si they also hinder any O from bonding to C or H. The density is an input. So fast a quench leaves far more dangling bonds than a real film has, and the composition may really crystallise or unmix. VASP then calculated the cells in r²SCAN+rVV10 at one k-point, without spin. A cell counts as relaxed if no force is over 0.15 eV/Å. A learned potential proposes how the ions follow a strain or a field, and directions in which it slides are pinned. That can leave one cell's modulus a fifth too high. The moduli are Voigt's averages, an upper bound. Neighbours are counted within 0.4 Å of the sum of their covalent radii but not across four-membered rings, and their means are over the atoms other than hydrogen. The mean bond length averages each kind of bond's median, and leaves out bonds to hydrogen. The formation energy is from the elements' crystals and molecules, whose runs had their own cutoff and k-meshes, with no correction. The electrons' responses are plain r²SCAN's. The spectrum is of independent electrons on a finer mesh, with the empty bands raised by HSE06's shift. The index is at 633 nm, from ε∞ in a finite field, with that spectrum's dispersion. A defect's absorption can pull a cell's index below √ε∞.", "check_against_measurements": {"summary": "Against measurements on deposited films, at their measured densities, this method's mean error, and its root-mean-square error in a change, were: Young's modulus 15% high and 31% (9 cases, and 4 with no value); index 31% high and 76% (10 cases, and 7 with no value); dielectric constant κ 4% low and 23% (13 cases, and 1 with no value). Over amorphous materials of all sorts, they were 1% high and 2% for 50 bond lengths, and 1% high and 13% for 53 coordination numbers. The index did no better than predicting no change. No formation energy or thermal conductivity was compared.", "properties": {"Young's modulus": {"bar": "missed, with an error in a change of 31%, against a bar of 22% and 143% for predicting no change", "least_change_taken_as_resolved": "37%"}, "dielectric constant κ": {"bar": "missed, with an error in a change of 23%, against a bar of 15% and 40% for predicting no change", "least_change_taken_as_resolved": "27%"}, "mean bond length": {"bar": "missed, with an error in a change of 2.7% among films, against a bar of 2% and 22% for predicting no change", "least_change_taken_as_resolved": "4%"}, "mean coordination number": {"bar": "missed, with an error in a change of 13% (15% among films), against a bar of 10% and 69% for predicting no change", "least_change_taken_as_resolved": "17%"}}, "failed": {"refractive index": "an error in a change of 76%, against a bar of 3.5% and 18% for predicting no change"}}, "atoms_in_the_cell": {"B": 14, "C": 31, "N": 14, "Si": 41}, "density_g_per_cm3": 2.341, "youngs_modulus_gpa": 197.413, "mean_coordination": 3.6, "mean_bond_length_angstrom": 1.874, "formation_energy_ev_per_atom": -0.031, "pressure_gpa": -9.039, "bulk_modulus_gpa": 103.047, "shear_modulus_gpa": 83.599, "hse06_gap_between_levels_at_gamma_ev": 0.63, "failures": ["It gave no response to a field. Its gap in r²SCAN is under 0.25 eV, which is too narrow for a finite field."], "structure_from_the_learned_potential": {"cubic_cell_side_angstrom": 10.99, "positions_angstrom": {"B": [[3.043, 1.087, 4.904], [5.412, 0.377, 8.583], [6.047, 2.581, 8.563], [6.978, 2.09, 6.558], [3.3, 10.79, 2.753], [9.133, 9.741, 10.099], [6.26, 6.892, 8.278], [1.859, 4.813, 7.682], [8.748, 3.08, 9.598], [7.954, 0.775, 9.012], [7.589, 6.809, 5.662], [4.451, 2.269, 6.579], [6.648, 10.138, 10.431], [9.627, 5.935, 4.426]], "C": [[7.966, 3.525, 0.085], [3.055, 1.544, 6.442], [0.619, 7.633, 0.512], [3.641, 7.816, 5.682], [2.657, 6.739, 2.996], [9.808, 4.649, 5.298], [8.362, 6.559, 1.398], [6.734, 1.238, 8.078], [10.161, 3.902, 1.804], [4.021, 7.69, 0.233], [2.097, 3.745, 8.711], [1.528, 5.512, 6.512], [4.477, 5.328, 4.995], [8.388, 1.942, 3.464], [10.736, 6.323, 3.294], [1.984, 4.86, 0.873], [6.753, 9.167, 0.729], [6.686, 6.937, 6.741], [2.426, 0.983, 2.177], [10.436, 10.413, 10.403], [4.76, 4.664, 10.508], [2.208, 10.444, 10.629], [6.291, 1.354, 1.838], [5.788, 7.56, 3.209], [4.045, 3.678, 2.828], [6.902, 10.386, 3.682], [5.279, 10.851, 10.119], [5.735, 2.252, 5.458], [1.507, 3.876, 3.896], [3.595, 2.317, 10.888], [7.104, 4.315, 3.334]], "N": [[9.283, 4.075, 8.636], [8.176, 2.81, 6.236], [0.219, 2.931, 6.63], [9.102, 1.67, 9.263], [4.78, 2.918, 7.912], [9.098, 8.274, 10.156], [0.627, 2.161, 10.91], [6.601, 7.0, 9.727], [3.396, 10.796, 4.31], [4.815, 6.518, 8.252], [4.034, 9.835, 1.848], [7.88, 10.484, 9.744], [8.295, 6.647, 4.475], [0.915, 0.936, 8.458]], "Si": [[2.634, 2.351, 3.383], [3.834, 9.734, 0.042], [4.116, 9.63, 5.51], [9.431, 0.57, 2.604], [1.096, 7.546, 3.861], [3.689, 3.919, 0.974], [4.826, 6.531, 6.497], [5.436, 3.888, 4.18], [2.341, 6.785, 1.047], [6.581, 1.168, 3.874], [7.694, 7.667, 10.945], [9.059, 4.898, 0.715], [8.477, 3.445, 4.544], [10.193, 5.205, 9.702], [3.033, 4.935, 3.773], [5.287, 1.5, 0.225], [10.904, 9.566, 2.711], [2.239, 1.194, 0.401], [10.663, 7.489, 9.803], [0.611, 4.222, 5.49], [7.334, 10.615, 1.919], [7.526, 2.805, 1.964], [6.285, 3.503, 10.324], [3.769, 10.974, 7.417], [4.915, 6.479, 10.015], [1.085, 4.021, 10.358], [10.611, 2.227, 1.435], [6.105, 9.055, 4.398], [0.695, 9.596, 0.459], [0.582, 4.746, 2.494], [10.691, 1.041, 9.699], [0.883, 8.474, 8.012], [1.529, 2.207, 7.492], [10.108, 7.447, 1.903], [7.311, 6.257, 3.008], [3.808, 3.433, 9.319], [1.812, 7.324, 6.154], [5.198, 8.485, 1.651], [4.188, 7.014, 4.044], [9.568, 3.6, 6.937], [1.866, 10.442, 8.742]]}}, "structure_relaxed_by_dft": {"cubic_cell_side_angstrom": 10.99, "positions_angstrom": {"B": [[3.019, 1.098, 4.902], [5.43, 0.414, 8.577], [6.076, 2.627, 8.543], [6.988, 2.085, 6.559], [3.273, 10.794, 2.761], [9.121, 9.702, 10.003], [6.232, 6.912, 8.276], [1.869, 4.81, 7.695], [8.758, 3.066, 9.615], [7.959, 0.779, 9.014], [7.572, 6.81, 5.662], [4.475, 2.276, 6.575], [6.654, 10.151, 10.424], [9.624, 5.93, 4.423]], "C": [[7.975, 3.496, 0.102], [3.071, 1.573, 6.431], [0.617, 7.617, 0.522], [3.633, 7.82, 5.683], [2.655, 6.74, 2.996], [9.804, 4.664, 5.316], [8.362, 6.558, 1.393], [6.756, 1.269, 8.077], [10.138, 3.896, 1.82], [4.015, 7.695, 0.25], [2.104, 3.748, 8.727], [1.523, 5.533, 6.535], [4.473, 5.321, 5.003], [8.383, 1.913, 3.498], [10.722, 6.314, 3.286], [1.974, 4.854, 0.882], [6.758, 9.188, 0.723], [6.671, 6.925, 6.752], [2.359, 0.977, 2.196], [10.468, 10.342, 10.249], [4.758, 4.663, 10.526], [2.208, 10.442, 10.632], [6.286, 1.373, 1.859], [5.786, 7.549, 3.203], [4.05, 3.671, 2.831], [6.861, 10.391, 3.679], [5.294, 10.878, 10.112], [5.74, 2.247, 5.463], [1.503, 3.874, 3.904], [3.583, 2.31, 10.883], [7.118, 4.31, 3.345]], "N": [[9.279, 4.068, 8.647], [8.183, 2.811, 6.237], [0.228, 2.935, 6.633], [9.109, 1.662, 9.3], [4.807, 2.952, 7.903], [9.091, 8.241, 10.103], [0.61, 2.143, 10.916], [6.578, 7.007, 9.732], [3.373, 10.795, 4.319], [4.773, 6.541, 8.259], [4.026, 9.85, 1.861], [7.879, 10.461, 9.707], [8.302, 6.662, 4.48], [0.956, 0.951, 8.445]], "Si": [[2.632, 2.366, 3.381], [3.853, 9.754, 0.047], [4.123, 9.629, 5.499], [9.419, 0.556, 2.614], [1.092, 7.544, 3.819], [3.681, 3.917, 0.982], [4.799, 6.513, 6.502], [5.44, 3.885, 4.185], [2.34, 6.775, 1.051], [6.548, 1.179, 3.892], [7.683, 7.667, 10.939], [9.062, 4.896, 0.704], [8.484, 3.448, 4.543], [10.198, 5.177, 9.696], [3.026, 4.921, 3.777], [5.28, 1.503, 0.242], [10.867, 9.573, 2.66], [2.24, 1.19, 0.421], [10.654, 7.435, 9.849], [0.604, 4.223, 5.487], [7.328, 10.618, 1.914], [7.553, 2.815, 1.993], [6.298, 3.506, 10.313], [3.81, 0.012, 7.395], [4.896, 6.483, 10.031], [1.089, 4.002, 10.372], [10.582, 2.231, 1.433], [6.126, 9.032, 4.413], [0.682, 9.585, 0.436], [0.578, 4.745, 2.502], [10.702, 1.034, 9.662], [1.001, 8.465, 8.12], [1.565, 2.23, 7.476], [10.088, 7.433, 1.892], [7.312, 6.252, 3.008], [3.826, 3.428, 9.324], [1.799, 7.333, 6.102], [5.193, 8.501, 1.66], [4.189, 7.0, 4.041], [9.574, 3.605, 6.944], [1.941, 10.507, 8.762]]}}, "run_times": ["melt and quenches on learned NEPs in LAMMPS, and an anneal on PET-MAD-S 1.6, 6 runs (100 atoms): 2,702 to 6,908 s each on 4 vCPUs (AMD EPYC, Intel Xeon).", "r²SCAN+rVV10 relaxation in VASP, 6 runs (100 atoms): 336 to 896 s each on 16 vCPUs (AMD EPYC, Intel Xeon).", "r²SCAN response to a field in VASP, with no result: 79 s on 16 vCPUs (AMD EPYC).", "r²SCAN+rVV10 elastic constants in VASP, 6 runs (100 atoms): 573 to 1,145 s each on 16 vCPUs (AMD EPYC, Intel Xeon).", "HSE06 levels in VASP, 4 runs (100 atoms): 50 to 156 s each on 16 vCPUs (AMD EPYC, Intel Xeon).", "r²SCAN optical spectrum in VASP, 4 runs (100 atoms): 303 to 480 s each on 16 vCPUs (AMD EPYC, Intel Xeon).", "r²SCAN response to a field in VASP, 3 runs (100 atoms): 1,214 to 3,674 s each on 16 vCPUs (AMD EPYC, Intel Xeon).", "r²SCAN+rVV10 force constants in VASP, 3 runs (100 atoms): 640 to 1,849 s each on 16 vCPUs (AMD EPYC).", "r²SCAN response to a field in VASP (again, by damped steps, as the Born charges had missed their sum rule) (100 atoms): 5,082 s on 16 vCPUs (AMD EPYC)."]}